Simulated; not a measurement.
{"formula": "La5Pd2Au5", "space_group": "C2/m", "property": "orbital make-up of the electronic states", "method": {"name": "r²SCAN, with Löwdin's projections of the states", "program": "our DFT code", "known_error": "In our tests on 61 crystals, our DFT code and VASP agreed within 0.05 eV on a centre and 1 point on a share nine times in ten, but another choice of orbitals often changes a share by 10 to 60% of itself, and typically moves a centre by 0.1 eV, or by 0.3 for an early metal's d and 0.7 for a metal's p."}, "notes": ["Our DFT code projects the states on free atoms' orbitals, made orthogonal by Löwdin's method, and our own script averages over energy, so counts and shares are approximate.", "A shell's centre is the mean energy of the middle 80% of its filled states, over all its element's atoms, and its marks are the means around their 10% and 90% points. Its count includes its share of the bonds, so a formally empty shell has one too.", "Energies are from the Fermi level, and states are counted down to −12 eV, or −17 for La 5d. A shell may have gaps between its marks, so its centre is a mean and needn't be a level. Weight in a distant band can pull a mark far out, and the centre too.", "Densities of states are of both spins, and are converged to about 5%, except beside narrow peaks and in dips. Those at the Fermi level are averaged over about 0.1 eV, so beside a steep edge they take in its tail.", "The rest of the states lies in shells that aren't named, such as most elements' outer s, or in no orbital, as between the atoms. Most metals' empty p shells aren't projected on, so their neighbours' counts and shares take in part of that weight.", "The d shell of La is wide enough to take in part of the neighbours' states, so its weight in the filled states and at the Fermi level can be too high.", "The f shell of La is empty in the free atom, so its count is mixed in from other states, and its weight in the filled states and at the Fermi level depends much on the projection.", "These states are calculated without spin–orbit coupling, which would split Au 5d."], "values": {"filled_shells": {"La 5d": {"electrons_per_atom": 2.1, "centre_eV": -2.46, "lower_mark_eV": -5.4, "upper_mark_eV": -0.2}, "La 4f": {"electrons_per_atom": 0.2, "centre_eV": -2.43, "lower_mark_eV": -5.2, "upper_mark_eV": -0.2}, "Pd 4d": {"electrons_per_atom": 9.3, "centre_eV": -3.17, "lower_mark_eV": -5.1, "upper_mark_eV": -2.4}, "Au 5d": {"electrons_per_atom": 9.6, "centre_eV": -4.92, "lower_mark_eV": -5.6, "upper_mark_eV": -3.8}}, "states_at_the_fermi_level_per_eV_per_atom": 0.59, "mean_states_per_eV_per_atom_in_ranges_from_the_fermi_level": {"−1.5 to 0 eV": 0.48, "−0.3 to 0 eV": 0.66, "0 to 0.3 eV": 0.63, "0 to 1.5 eV": 0.96}, "shares_at_the_fermi_level_percent": {"La 5d": 61, "La 4f": 7, "Au 5d": 4, "Pd 4d": 3, "the rest": 26}, "states_at_the_fermi_level_per_eV_per_atom_of_its_element": {"La 5d": 0.86, "La 4f": 0.096, "Pd 4d": 0.1, "Au 5d": 0.053}}, "structure": {"cell": {"a": 16.981, "b": 4.143, "c": 11.931, "beta": 132.79}, "sites": [["La", "2a", 0, 0, 0], ["La", "4i", 0.0997, 0, 0.4044], ["La", "4i", 0.1959, 0, 0.8128], ["Pd", "4i", 0.372, 0, 0.7481], ["Au", "2d", 0, 0.5, 0.5], ["Au", "4i", 0.2646, 0, 0.3339], ["Au", "4i", 0.4197, 0, 0.1371]], "relaxed_in": "r²SCAN", "starting_structure": "a calculated one from the Alexandria database"}, "ground_state": {"method": "r²SCAN", "program": "our DFT code", "energy_above_hull_meV_per_atom": 21, "magnetic_order": "none"}, "notes_on_the_results": {"notes": ["Within 1.5 eV of the Fermi level the density of states, per eV and atom and averaged over about 0.1 eV, is highest (1.41) at the upper end of that range. Within 1.5 eV of the Fermi level it is lowest (0.28) at −1.25 eV."]}, "run_times": {"this_property": ["Our DFT code, r²SCAN single point with density of states (12 atoms, 9×9×9 k-mesh, 17×17×17 k-mesh for the density of states): 4.6 min on 16 vCPUs (AMD EPYC)."]}}